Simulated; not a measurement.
{"formula": "La6Ag2N", "space_group": "P2_1/c", "property": "orbital make-up of the electronic states", "method": {"name": "r²SCAN, with Löwdin's projections of the states", "program": "our DFT code", "known_error": "In our tests on 61 crystals, our DFT code and VASP agreed within 0.05 eV on a centre and 1 point on a share nine times in ten, but another choice of orbitals often changes a share by 10 to 60% of itself, and typically moves a centre by 0.1 eV, or by 0.3 for an early metal's d and 0.7 for a metal's p."}, "notes": ["Our DFT code projects the states on free atoms' orbitals, made orthogonal by Löwdin's method, and our own script averages over energy, so counts and shares are approximate.", "A shell's centre is the mean energy of the middle 80% of its filled states, over all its element's atoms, and its marks are the means around their 10% and 90% points. Its count includes its share of the bonds, so a formally empty shell has one too.", "What a shell has below the lowest energy that is counted, as in the 2s bands of N, O and F, is left out, so its count can be short.", "Energies are from the Fermi level, and states are counted down to −12 eV. A shell may have gaps between its marks, so its centre is a mean and needn't be a level. Weight in a distant band can pull a mark far out, and the centre too.", "Densities of states are of both spins, and are converged to about 5%, except beside narrow peaks and in dips. Those at the Fermi level are averaged over about 0.1 eV, so beside a steep edge they take in its tail.", "The rest of the states lies in shells that aren't named, such as most elements' outer s, or in no orbital, as between the atoms. Most metals' empty p shells aren't projected on, so their neighbours' counts and shares take in part of that weight.", "The d shell of La is wide enough to take in part of the neighbours' states, so its weight in the filled states and at the Fermi level can be too high.", "The f shell of La is empty in the free atom, so its count is mixed in from other states, and its weight in the filled states and at the Fermi level depends much on the projection."], "caution": "The crystal's structure or ground state is in some doubt; see the notes after the results.", "values": {"filled_shells": {"La 5d": {"electrons_per_atom": 2.1, "centre_eV": -1.31, "lower_mark_eV": -3.8, "upper_mark_eV": -0.2}, "La 4f": {"electrons_per_atom": 0.1, "centre_eV": -1.51, "lower_mark_eV": -4.3, "upper_mark_eV": -0.1}, "Ag 4d": {"electrons_per_atom": 9.7, "centre_eV": -5.25, "lower_mark_eV": -5.4, "upper_mark_eV": -5.2}, "N 2p": {"electrons_per_atom": 3.9, "centre_eV": -3.36, "lower_mark_eV": -3.6, "upper_mark_eV": -2.4}}, "states_at_the_fermi_level_per_eV_per_atom": 0.89, "mean_states_per_eV_per_atom_in_ranges_from_the_fermi_level": {"−1.5 to 0 eV": 0.92, "−0.3 to 0 eV": 1.02, "0 to 0.3 eV": 0.86, "0 to 1.5 eV": 1.33}, "shares_at_the_fermi_level_percent": {"La 5d": 76, "La 4f": 7, "Ag 4d": 1, "N 2p": 1, "the rest": 15}, "states_at_the_fermi_level_per_eV_per_atom_of_its_element": {"La 5d": 1.01, "La 4f": 0.093, "Ag 4d": 0.057, "N 2p": 0.095}}, "structure": {"cell": {"a": 6.868, "b": 7.482, "c": 12.57, "beta": 122.74}, "sites": [["La", "4e", 0.1161, 0.0219, 0.2361], ["La", "4e", 0.2245, 0.7095, 0.0518], ["La", "4e", 0.3597, 0.1797, 0.0502], ["Ag", "4e", 0.306, 0.0902, 0.7451], ["N", "2a", 0, 0, 0]], "relaxed_in": "r²SCAN", "starting_structure": "a calculated one from the Alexandria database"}, "ground_state": {"method": "r²SCAN", "program": "our DFT code", "energy_above_hull_meV_per_atom": 29, "magnetic_order": "ferromagnetic", "kind_of_order_is_decided_in_this_method": false}, "notes_on_the_results": {"notes": ["Within 1.5 eV of the Fermi level the density of states, per eV and atom and averaged over about 0.1 eV, is highest (1.79) at the upper end of that range. Within 1.5 eV of the Fermi level it is lowest (0.46) at the lower end of that range.", "The remaining notes are on the crystal's structure and ground state.", "The magnetic order is undecided, since a rougher run with opposed spins, which are slight within the atomic spheres, ended near or below parallel spins and wasn't followed up. DFT often gives a metal weak moments that the real one lacks, so this one's may not be real."]}, "run_times": {"this_property": ["Our DFT code, r²SCAN single point with density of states (18 atoms, 100 k-points, 630-point k-mesh for the density of states, spin-polarised): 12 min on 16 vCPUs (AMD EPYC)."]}}